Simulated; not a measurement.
{"formula": "BiCoO(PO4)", "space_group": "P2_1/c", "property": "relaxed structure and formation energy", "method": {"name": "r²SCAN+U (U = 2.3 eV on Co)", "program": "dft", "known_error": "On oxides and halides with a U in our tests, it missed measured formation enthalpies by 0.03 eV per atom and volumes by 1% on average. Its competing phases and elements may have used any of our builds. Put on one zero, their energies agreed within 0.13 meV per atom in nine of ten, but about one magnetic run in fifty ended in another state."}, "notes": ["The values with spin–orbit coupling rest on a further run, with no atom moved and the spins started along c. All the others leave it out. In our tests on four compounds of Pb, formation energies lay 0.12 eV per atom below measured enthalpies on average without the coupling, and 0.03 below with it.", "The hull is built from a list of measured and predicted phases of these elements, in the same method. Most of those were relaxed by a learned potential and then loosely by DFT, which in a few left the potential's cell as it was.", "The energies of the metals with a U, and of O₂, F₂ and Cl₂, each have a shift that is fitted to measured formation enthalpies.", "A label such as O1 counts that element's sites, in the structure's order.", "Our list of phases has no other structure of this formula, so none was compared.", "Its gap is called direct or indirect in the zone of the magnetic cell, which is twice as large as the crystal's primitive cell and folds its bands.", "In our tests on oxides, the gap in r²SCAN with a U missed measured ones by 0.5 eV on average, and was about as often too wide as too narrow.", "With spin–orbit coupling a gap in r²SCAN+U is usually too narrow, so it needn't be nearer the real one than the gap without.", "r²SCAN+U can choose the wrong magnetic order, or give one to a crystal that really has none."], "caution": "Some of these results are doubtful; see the notes after them.", "values": {"formation_energy_eV_per_atom": -1.965, "energy_above_hull_meV_per_atom": 0, "band_gap_eV": 3.71, "gap_is_direct": true, "least_direct_gap_eV": 3.71, "density_g_per_cm3": 6.13, "volume_Å3_per_atom": 12.84, "magnetic_order": "antiferromagnetic", "kind_of_order_is_decided_in_this_method": true, "net_moment_μB_per_formula_unit": 0.0, "formation_energy_with_spin_orbit_eV_per_atom": -1.906, "band_gap_with_spin_orbit_eV": 3.31, "dimensions_of_bonding": 3, "is_polar": false, "nearest_neighbours_Å": {"P–O": 1.54, "Co–O": 2.02, "Bi–O": 2.15}, "neighbours": {"Bi": "6 O at 2.15 to 2.69 Å [2 more O at 3.16 to 3.19 Å]", "Co": "6 O at 2.02 to 2.19 Å [CoO₆ octahedron, angles 80 to 102°]", "P": "4 O (3 at 1.54 and 1 at 1.55 Å)", "O1, O3 and O5": "1 P at 1.54 to 1.55 Å, 1 Co at 2.02 to 2.19 Å and 1 Bi at 2.46 to 2.69 Å", "O2": "2 Co at 2.07 and 2.12 Å and 2 Bi at 2.15 and 2.23 Å", "O4": "1 P at 1.54 Å, 1 Co at 2.18 Å and 1 Bi at 2.37 Å"}, "shortest_distances_of_other_pairs_Å": {"Co–Co": 3.21, "Bi–Co": 3.29, "Bi–Bi": 3.48}, "lowest_mixture_of_other_formulas": [{"formula": "BiPO4", "space_group": "P2_1/c", "share_of_atoms": 0.75, "formation_energy_eV_per_atom": -2.187, "structure_is_from": "the Materials Project"}, {"formula": "CoO", "space_group": "P6_3mc", "share_of_atoms": 0.25, "formation_energy_eV_per_atom": -1.233, "structure_is_from": "the Materials Project"}], "energy_above_that_mixture_meV_per_atom": -16}, "measured": ["Measured at 293 K: a = 5.226 Å, b = 11.285 Å, c = 7.525 Å and β = 113.54° (Ketatni et al., Solid State Sciences 1, 449, 1999; COD 1519025). The relaxed volume is 1.0% larger. In the measured cell, the relaxed fractional coordinates put every atom within 0.16 Å of its measured place.", "Measured: volume 12.66 Å³/atom (diffraction).", "Measured: volume 12.71 Å³/atom (293 K, diffraction)."], "structure": {"cell": {"a": 5.235, "b": 11.307, "c": 7.555, "beta": 113.29}, "sites": [["Bi", "4e", 0.075, 0.0992, 0.1902], ["Co", "4e", 0.4417, 0.0838, 0.817], ["P", "4e", 0.1892, 0.6513, 0.9765], ["O", "4e", 0.1287, 0.1723, 0.6114], ["O", "4e", 0.2388, 0.0222, 0.9843], ["O", "4e", 0.2706, 0.5821, 0.1666], ["O", "4e", 0.283, 0.5811, 0.8375], ["O", "4e", 0.3184, 0.7238, 0.5105]], "relaxed_in": "r²SCAN+U (U = 2.3 eV on Co)", "before_relaxation": {"source": "a measured one from the Crystallography Open Database", "space_group": "P2_1/c", "cell": {"a": 5.226, "b": 11.285, "c": 7.525, "beta": 113.54}, "sites": [["Bi", "4e", 0.0781, 0.0981, 0.1903], ["Co", "4e", 0.4435, 0.0853, 0.8125], ["P", "4e", 0.1857, 0.6521, 0.9752], ["O", "4e", 0.128, 0.171, 0.614], ["O", "4e", 0.216, 0.032, 0.981], ["O", "4e", 0.258, 0.578, 0.16], ["O", "4e", 0.265, 0.579, 0.832], ["O", "4e", 0.307, 0.719, 0.509]]}}, "notes_on_the_results": {"notes": ["DFT reaches this structure both by itself and after a learned potential has taken the relaxation's first steps. No distortion of lower symmetry was looked for, except any that an order of spins or orbitals brings, so the crystal may be unstable against one.", "Through its 6 O, Bi shares edges with 1 Bi, 3 Co and 1 P, and corners with 2 Co and 2 P. Through its 6 O, Co shares edges with 3 Bi and 1 Co, and corners with 2 Bi and 4 P. Through its 4 O, P shares an edge with 1 Bi, and corners with 2 Bi and 4 Co.", "The formation energy is relative to rhombohedral Bi, Co's fitted energy, black P (measured enthalpies usually start from red P or else from white P, which lies higher) and O₂'s fitted energy.", "The CoO in the mixture lies 4 meV per atom below its usual form, which is in space group Fm-3m (COD 1533087).", "The relaxed crystal is itself among the listed phases, one from the Materials Project, and the Materials Project or the COD lists a sample in its space group.", "Occupations of the d shells' natural orbitals, out of 1 for each spin, with U = 2.3 eV on Co: Co, majority 1.00 × 3, 0.99 × 2 and minority 1.00, 0.99, 0.12, 0.08, 0.03.", "The electrons with a U may settle in several states, and this is the lowest that a search found in this cell.", "Its band edges weren't searched for again with spin–orbit coupling, so its gap with that may be too wide."]}, "run_times": {"relaxation_and_ground_state": ["The learned potential PET-OMat, first guess at the structure, which DFT may not use (32 atoms): 12 s on 4 vCPUs (AMD EPYC).", "r²SCAN+U single point, 26 runs (spin-polarised): from 12 s (32 atoms, 24 k-points, light settings) to 1.9 min (32 atoms, 96 k-points) on 16 vCPUs, summing to 11 min.", "r²SCAN+U single point (32 atoms, 24 k-points, light settings): 17 s on 4 vCPUs (AMD EPYC).", "r²SCAN+U search for the lowest filling of the orbitals, 2 runs (32 atoms, 8 k-points, spin-polarised, light settings): 11 to 13 min each on 4 vCPUs (AMD EPYC).", "r²SCAN+U search for the lowest filling of the orbitals (64 atoms, 4 k-points, spin-polarised, light settings): 70 s on 16 vCPUs (Intel Xeon).", "r²SCAN+U relaxation, 2 runs (32 atoms, spin-polarised, 7 steps): 25 s (20 k-points) and 38 s (24 k-points) on 16 vCPUs (AMD EPYC).", "r²SCAN+U single point with band energies, 4 runs (64 atoms, spin-polarised): from 40 s (12 k-points, bands at 12 k-points) to 2.4 min (48 k-points, bands at 62 k-points) on 16 vCPUs (AMD EPYC), summing to 6.3 min.", "r²SCAN+U+SOC single point with band energies (64 atoms, 12 k-points, bands at 12 k-points): 15 min on 32 vCPUs (AMD EPYC).", "Together these used 15 vCPU-hours."]}}